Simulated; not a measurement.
{"formula": "CuSeO3·2H2O", "space_group": "P2_12_12_1", "property": "band gap and magnetic moments under pressure", "method": {"name": "r²SCAN, from cells of slightly less and more volume with the shape and atoms relaxed, at 0 K", "program": "dft", "known_error": "In our tests of r²SCAN on nine mostly stiff crystals without moments, the gap's dE/d ln V was on average 1.0 eV from the measured one and its dE/dP 7 meV per GPa, though a soft crystal's error per GPa can be many times that, and those tests say nothing of a magnet's slopes."}, "notes": ["The remaining notes are on the crystal's structure and ground state.", "r²SCAN can choose the wrong magnetic order, or give one to a crystal that really has none."], "caution": "Some of these results are doubtful; see the notes after them.", "values": {"gap_slope_with_pressure_meV_per_GPa": 5.5, "gap_slope_with_log_volume_eV": -0.26, "least_direct_gap_slope_with_log_volume_eV": -0.26, "log_moment_slope_with_log_volume": -0.01, "hydrostatic_bulk_modulus_GPa": 47.0}, "structure": {"cell": {"a": 6.604, "b": 7.367, "c": 9.175}, "sites": [["Cu", "4a", 0.2275, 0.0381, 0.0971], ["H", "4a", 0.0103, 0.449, 0.1576], ["H", "4a", 0.0691, 0.6476, 0.1809], ["H", "4a", 0.121, 0.3158, 0.9439], ["H", "4a", 0.1904, 0.624, 0.541], ["Se", "4a", 0.0223, 0.7911, 0.8597], ["O", "4a", 0.0018, 0.9793, 0.9685], ["O", "4a", 0.019, 0.8915, 0.6903], ["O", "4a", 0.0463, 0.064, 0.3102], ["O", "4a", 0.188, 0.2958, 0.0399], ["O", "4a", 0.223, 0.2176, 0.6382]], "relaxed_in": "r²SCAN", "starting_structure": "a measured one from the Crystallography Open Database"}, "ground_state": {"method": "r²SCAN", "program": "dft", "energy_above_hull_meV_per_atom": 0, "band_gap_eV": 1.76, "magnetic_order": "antiferromagnetic"}, "notes_on_the_results": {"notes": ["With 2% less and more volume (steps of 0.02 in ln V), and the shape and atoms relaxed, in the same magnetic order, the pressure changes by +0.98 and −0.90 GPa, which is a bulk modulus of 47.0 GPa. Each 1% of volume changes a by 0.19%, b by 0.21% and c by 0.59%.", "The r²SCAN gap changes by +2 meV when squeezed and by −9 meV when stretched, so dE/d ln V is −0.26 eV and dE/dP is 5.5 meV per GPa. The two sides differ, so that slope is rough.", "The least direct gap changes by +2 meV when squeezed and by −8 meV when stretched, so its dE/d ln V is −0.26 eV and its dE/dP is 5.5 meV per GPa. The two sides differ, so that slope is rough.", "The integral of the spin density's size, which is 0.10 μB per atom, changes by +0.01% when squeezed and by −0.03% when stretched, so d ln m/d ln V is −0.01.", "A slope of under 1 eV in the volume is within the method's error, so even its sign is unsure.", "The remaining notes are on the crystal's structure and ground state.", "Without a U, the gap in r²SCAN of a compound with moments on an open d shell can be several times too narrow."]}, "run_times": {"this_property": ["r²SCAN relaxation in a fixed cell, 6 runs (44 atoms, 96 k-points, spin-polarised): from 87 s (2 steps) to 3.8 min (7 steps) on 16 vCPUs (AMD EPYC), summing to 18 min.", "r²SCAN single point with band energies, 3 runs (44 atoms, 96 k-points, spin-polarised): from 68 s (bands at 38 k-points) to 92 s (bands at 60 k-points) on 16 vCPUs (AMD EPYC), summing to 3.9 min.", "Together these used 5.7 vCPU-hours."]}}